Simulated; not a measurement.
{"formula": "Bi2In3S7", "space_group": "Cmc2_1", "property": "lattice thermal conductivity", "of": {"temperature_K": 600}, "method": {"name": "the phonons' Boltzmann equation with three-phonon, four-phonon and isotope scattering but none by electrons, and wave-like tunnelling between branches, on forces from r²SCAN+rVV10", "program": "The DFT code, phono3py 4.13 and FourPhonon 1.3, with our own scripts for the force constants", "known_error": "In our tests near 300 K, some in PBEsol, crystals that were too anharmonic for this method or had imaginary modes came out at 0.3 to 4 times the measured value."}, "notes": ["The crystal is taken as perfectly ordered, and any mixing of its elements on one kind of site, as in a solid solution, would usually lower the conductivity, and greatly if their masses differ widely.", "An element's sites are numbered in the order in which the structure lists them.", "The supercells' electrons are smeared by 0.2 eV, which weakens any anomaly that comes from the Fermi surface.", "Wavevectors q are in the reciprocal axes of the conventional cell.", "The vibrations are calculated without spin–orbit coupling, which can shift them with such heavy atoms."], "caution": "Some of these results are doubtful; see the notes after them.", "values": {"conductivity_W_per_m_K": null}, "structure": {"cell": {"a": 24.16, "b": 6.803, "c": 7.16}, "sites": [["Bi", "8b", 0.1072, 0.2453, 0], ["In", "4a", 0, 0.2123, 0.4784], ["In", "8b", 0.1978, 0.2471, 0.4298], ["S", "4a", 0, 0.1252, 0.8241], ["S", "8b", 0.0865, 0.3797, 0.3722], ["S", "8b", 0.1591, 0.0525, 0.7179], ["S", "8b", 0.2095, 0.3998, 0.0768]], "relaxed_in": "r²SCAN+rVV10", "starting_structure": "a calculated one from the Alexandria database"}, "ground_state": {"method": "r²SCAN+rVV10", "program": "dft", "energy_above_hull_meV_per_atom": 124, "magnetic_order": "none"}, "notes_on_the_results": {"notes": ["The conductivity isn't settled, since in displacements as large as thermal motion's at 600 K the cubic forces are 33.0% of the harmonic ones, and we trust force constants of the lattice at rest only up to 30%. The fitted force constants give no imaginary phonon.", "Its phonons' widths are on average 14.9% of their frequencies, where we trust this perturbation theory only up to 8%. The solution itself came to 0.58 W/(m K), as a mean over directions. That and the figures below may be far off, and count as no values. In our tests, crystals that were too anharmonic mostly came out at 0.4 to 0.9 times their measured conductivities, but CuI at 4 times. The force constants were fitted to the forces in 70 randomly displaced supercells, without the long-range forces of Born charges, which need a gap.", "By direction, the solution came to 0.51 W/(m K) along a, 0.62 along b and 0.61 along c.", "In r²SCAN+rVV10 the crystal has no gap, or one of under 0.1 eV. Heat that electrons carry, which is most of a good metal's, is left out, and so is their scattering of phonons. In our test, InAs, InSb and black phosphorus, whose calculated gaps are under 0.1 eV, came within 13% of their measured conductivities. Cu, TiC and θ-TaN came within 15% of the lattice's part in published calculations that have that scattering, but W was 4 times as high. Al was about 2 to 3.5 times as high as published even without it. TiN, HfN, TaC and NbC, which were checked for their high values, were 4 to 9 times as high as published lattice parts.", "The heat capacity is 1.67 MJ/(m³ K). In displacements as large as classical thermal motion's, the cubic forces are 33% of the harmonic ones. The strongest bonds set that figure, which says little of a loosely held atom. Over all the modes, most of which carry little heat, the phonons' widths are on average 14.9% of their frequencies. Four-phonon collisions make 15% of the scattering of those that carry the heat.", "Half of the heat is carried by phonons below 27 cm⁻¹, and nine tenths below 103, in a spectrum that reaches 308. Half is carried by free paths of over 5.2 nm, in modes that hold 0.63% of the heat capacity. Half is carried by phonons that are faster than 1.4 km/s, and half by those that live longer than 3.5 ps. These medians follow whichever modes still carry the heat, so more scattering can raise them.", "By frequency, in steps of 20 cm⁻¹ from zero, the shares of the heat are 36, 31, 9, 8, 6, 2, 1, 1 and 1%, with 5% above 180. By branch, counted from the lowest at each wavevector, the first 6 carry 18, 29, 13, 6, 2 and 3%, and the other 66 together 31%.", "These are the 8 modes with the largest shares of the heat on this mesh of 294 wavevectors, each with its number of equivalent wavevectors, its frequency, speed and lifetime, and their joint share: branch 3 at q = (0, 0, 1/7), ×2, 27 cm⁻¹, 3.9 km/s, 5.7 ps, 4.0%; branch 2 at q = (1/3, 0, 0), ×2, 8 cm⁻¹, 1.7 km/s, 49 ps, 4.0%; branch 2 at q = (0, 1/7, 0), ×2, 13 cm⁻¹, 1.8 km/s, 25 ps, 3.9%; branch 3 at q = (0, 1/7, 0), ×2, 25 cm⁻¹, 3.2 km/s, 5.9 ps, 2.9%; branch 3 at q = (1/3, 0, 0), ×2, 17 cm⁻¹, 3.5 km/s, 8.1 ps, 2.6%; branch 2 at q = (0, 1/7, 1/7), ×4, 16 cm⁻¹, 1.7 km/s, 11 ps, 2.4%; branch 2 at q = (1/3, 0, 1/7), ×4, 14 cm⁻¹, 1.7 km/s, 11 ps, 2.3%; branch 1 at q = (1/3, 1/7, 0), ×4, 14 cm⁻¹, 1.6 km/s, 10 ps, 2.0%. The modes nearest Γ also stand for the longer waves that the mesh misses, so their shares, and those of the lowest frequencies, depend on the mesh.", "It would be 7% higher without four-phonon scattering, the same with one isotope of each element, and the same by relaxation times, which treat every collision as resisting the flow. Tunnelling between modes gives 63% of it, or 0.37 W/(m K), which is left out of the shares of the heat above. Our own correction for the longest sound waves, which phono3py's mesh samples poorly, gives 6% of the conductivity. In grains of 100 nm, whose walls scatter every phonon, it is 0.56 W/(m K), or 97% as much. That includes 0.37 W/(m K) of tunnelling, which was calculated again with the walls' scattering added to the modes' widths. Of the heat in those grains, tunnelling aside, half is carried below 29 cm⁻¹ and nine tenths below 113, and the lowest three branches carry 55%. With tunnelling, the conductivity within such a grain is 0.49 W/(m K) along a, 0.60 along b and 0.59 along c. Tunnelling isn't calculated again for the mean values without four-phonon scattering and with one isotope of each element, but is held at 0.37 W/(m K).", "By the fitted force constants, the lowest optical mode at Γ is 27 cm⁻¹, moving the atoms mostly along c, with 61% of its kinetic energy on Bi, 20% on In (20% on In2) and 19% on S; and the lowest mode of the waves that double the cell, at the zone-boundary point q = (1, 0, 0), is 14 cm⁻¹, moving the atoms mostly along c, with 48% of its kinetic energy on Bi, 30% on In (30% on In2) and 22% on S. Under 40 cm⁻¹ the fit can be off by tens of cm⁻¹, and can hide a weak instability. A mode can be low because its atoms are heavy, so these shares needn't show which atom is held most loosely.", "At 600 K its phonons are strongly damped. Heat then also shifts their frequencies, which is left out, and can change the value by a third or more.", "A separate calculation of its harmonic spectrum, by frozen waves, found no imaginary mode at its own wavevectors.", "The remaining notes are on the crystal's structure and ground state.", "The ground state's Fermi level lies about 0.8 eV above a gap of about 1.0 eV, with 2 electrons between them for every 24 atoms."]}, "run_times": {"this_property": ["Drawing of randomly displaced supercells: 3 s on 4 vCPUs (AMD EPYC).", "r²SCAN+rVV10 single point, 74 runs: from 28 s (72 atoms, 12 k-points) to 2.1 min (120 atoms, 16 k-points) on 16 vCPUs (AMD EPYC), summing to 75 min.", "phono3py and FourPhonon, phonon Boltzmann transport with three-phonon scattering and randomly sampled four-phonon processes, after a fit of force constants to given forces (24 atoms, 294 three-phonon q-points): 7.5 min on 16 vCPUs (Intel Xeon).", "Together these used 22 vCPU-hours."]}}